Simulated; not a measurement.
{"formula": "Pd5Pt5Al2", "space_group": "C2/m", "property": "plasma frequency and Fermi velocity", "method": {"name": "r²SCAN", "program": "The DFT code and BoltzTraP2 26.3.1", "known_error": "In our tests on 28 metals, its plasma frequencies missed the measured ones by 13% in the median and were mostly too high, most of all in the magnets Fe and FeSn, at 1.7 and 2.6 times the measured."}, "notes": ["BoltzTraP2 interpolated the bands from 6860 irreducible k-points. The sums over the Fermi surface are at 300 K, without spin–orbit coupling. The plasma frequency is Drude's, unscreened. All electrons are taken to have one mean free path λ, which isn't calculated. Correlations that make electrons heavier are left out."], "values": {"plasma_frequency_eV": 4.4, "rms_fermi_velocity_1e5_m_per_s": 3.91, "resistivity_times_mean_free_path_1e-16_ohm_m2": 11.3, "lowest_plasma_frequency_eV": 2.92, "highest_plasma_frequency_eV": 5.04, "resistivity_times_mean_free_path_along_best_axis_1e-16_ohm_m2": 9.14, "resistivity_times_mean_free_path_along_worst_axis_1e-16_ohm_m2": 20.9}, "structure": {"cell": {"a": 11.896, "b": 3.914, "c": 8.596, "beta": 117.62}, "sites": [["Pd", "2a", 0, 0, 0], ["Pd", "4i", 0.0816, 0, 0.7467], ["Pd", "4i", 0.2521, 0, 0.2624], ["Pt", "2d", 0, 0.5, 0.5], ["Pt", "4i", 0.3348, 0, 0.0005], ["Pt", "4i", 0.4003, 0, 0.7245], ["Al", "4i", 0.1566, 0, 0.4997]], "relaxed_in": "r²SCAN", "starting_structure": "a calculated one from the Alexandria database"}, "ground_state": {"method": "r²SCAN", "program": "dft", "energy_above_hull_meV_per_atom": 27, "magnetic_order": "none"}, "notes_on_the_results": {"notes": ["The plasma frequency is 5.04 eV at 3° from a, 4.92 along b and 2.92 at 3° from the normal to the ab plane, with a root mean square of 4.40. On their own k-mesh, these sums have 0.72 states per eV and atom at the Fermi level.", "The resistivity times λ is 9.14 × 10⁻¹⁶ Ω m² along b, 9.29 at 2° from a and 20.9 at 2° from the normal to the ab plane, with a harmonic mean of 11.3."]}, "run_times": {"this_property": ["r²SCAN single point with band energies, 18 runs (12 atoms, 240 k-points): from 14 s (bands at 124 k-points) to 38 s (bands at 850 k-points) on 16 vCPUs, summing to 8.4 min.", "BoltzTraP2, band interpolation and Boltzmann transport, 4 runs (12 atoms, 8 bands): from 5 s (124 irreducible k-points) to 32 s (2,378 irreducible k-points) on 4 vCPUs (AMD EPYC), summing to 49 s.", "BoltzTraP2, band interpolation and Boltzmann transport (12 atoms, 8 bands, 6,860 irreducible k-points): 2.1 min on 32 vCPUs (AMD EPYC).", "Together these used 3.4 vCPU-hours."]}}